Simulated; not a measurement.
{"formula": "Rh4CuGa5", "space_group": "P4/mmm", "property": "optical response and colour of a metal", "method": {"name": "r²SCAN", "program": "dft", "known_error": "In our tests on 21 metals, its reflectance near 633 nm missed the measured one by 4 percentage points in the median, but by 19 to 28 in copper, TiN and AuAl₂, and in an earlier test by 38 in VN."}, "notes": ["The spectrum is that of independent particles, without local fields or spin–orbit coupling. The free electrons' damping isn't calculated, but taken as 0.1 eV. The transitions between bands are smeared by 0.1 eV, and their lifetimes, which would smooth peaks and dips, are left out.", "A reflectance is a flat surface's at normal incidence, and the colour is that of its mirror reflection in daylight. They and ε are means over polarisations. The film is free-standing and has that mean ε, and the sunlight is AM1.5G. The sphere is far smaller than the wavelength, and a value for a range is a mean over photon energy.", "The lowest plasmon is taken as the first energy at which ε₁ rises through zero with an ε₂ under 2, or under 5 if that zero is sharp. The strongest peak of energy loss can lie far higher. Over 8 eV ε₁ often grazes zero, so the plasmon can be many eV wide, and another zero could have counted. Its energy hasn't been tested against measurement."], "structure": {"cell": {"a": 2.998, "c": 14.982}, "sites": [["Rh", "2g", 0, 0, 0.1975], ["Rh", "2g", 0, 0, 0.3997], ["Cu", "1a", 0, 0, 0], ["Ga", "1d", 0.5, 0.5, 0.5], ["Ga", "2h", 0.5, 0.5, 0.0965], ["Ga", "2h", 0.5, 0.5, 0.2979]], "relaxed_in": "r²SCAN", "starting_structure": "a calculated one from the Alexandria database"}, "values": {"unscreened_plasma_energy_of_free_electrons_eV": 4.21, "polarisation_of_plasmon_and_onset": "none, as they are those of the mean ε", "lowest_plasmon_eV": 19.22, "interband_onset_eV": null, "reflectance_percent": {"450 nm": 47, "550 nm": 53, "633 nm": 53, "650 nm": 54}, "permittivity_at_633_nm": {"ε1": -1.3, "ε2": 18}, "interband_ε2": {"0.5 eV": 38, "0.75 eV": 36, "1 eV": 44, "1.25 eV": 41, "1.5 eV": 25, "2 eV": 18, "3 eV": 11, "5 eV": 5.7}, "plasmonic_quality_−ε1/ε2_at_633_nm": 0.07, "colour_CIELAB": {"L*": 78, "a*": -3, "b*": 5, "C*": 6}, "sunlight_absorbed_by_an_opaque_piece_percent": 41, "daylight_through_a_10_nm_film_percent": 26, "width_of_hyperbolic_range_eV": 0.0, "absorption_of_a_small_sphere_in_water_um2_per_um3": {"400 to 700 nm": 18, "700 to 1350 nm": 4.9}, "mean_interband_ε2_from_800_to_2500_nm": 37}, "ground_state": {"method": "r²SCAN", "program": "dft", "energy_above_hull_meV_per_atom": 40, "magnetic_order": "none"}, "notes_on_the_results": {"notes": ["The mean ε₁ first rises through zero at 0.79 eV, but with an ε₂ of 40 that is too damped to count as a plasmon. The lowest zero that is sharp, or has little loss, is the plasmon at 19.22 eV.", "Up to 8 eV, the mean ε₂ of the transitions between bands has local peaks of 44 at 1.1 eV and 12 at 6.0 eV. It is already over 1 at 0.3 eV, the lowest energy that is looked at, so no onset is given. A clear window, in which it stays under 1 just above the plasmon, is looked for only where the plasmon lies under 5 eV.", "At 633 nm, depending on the polarisation, it reflects 53% across c and 55% along c, a contrast of 2 points.", "Between 0.5 and 5 eV, a small sphere of it in water absorbs with its most prominent peak at 4.49 eV, where its cross-section for each volume is 52 μm² per μm³ and ε is −0.79 + 6.9i for the polarisation that absorbs most. The sphere's plasmon needs ε₁ near −3.5 and a small ε₂.", "From 3.78 eV to 4.75 eV, ε₁ is negative for one polarisation and positive for another, and that is the widest of several such stretches. But to count as hyperbolic it has to be larger in size than ε₂ in both, and no such range is 0.05 eV wide. Within that stretch it comes nearest at 4.42 eV, where ε is 0.94 + 6.7i across c and −1.0 + 7.4i along c."]}, "run_times": {"this_property": ["r²SCAN single point with independent-particle optics (10 atoms, 400 k-points, 141 bands, k·p interpolation between the k-points): 2.0 min on 4 vCPUs (AMD EPYC)."]}}